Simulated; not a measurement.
{"formula": "Sc7Ru3", "space_group": "C2/m", "property": "orbital make-up of the electronic states", "method": {"name": "r²SCAN, with Löwdin's projections of the states", "program": "our DFT code", "known_error": "In our tests on 61 crystals, our DFT code and VASP agreed within 0.05 eV on a centre and 1 point on a share nine times in ten, but another choice of orbitals often changes a share by 10 to 60% of itself, and typically moves a centre by 0.1 eV, or by 0.3 for an early metal's d and 0.7 for a metal's p."}, "notes": ["Our DFT code projects the states on free atoms' orbitals, made orthogonal by Löwdin's method, and our own script averages over energy, so counts and shares are approximate.", "A shell's centre is the mean energy of the middle 80% of its filled states, over all its element's atoms, and its marks are the means around their 10% and 90% points. Its count includes its share of the bonds, so a formally empty shell has one too.", "Energies are from the Fermi level, and states are counted down to −12 eV, or −17 for Sc 3d. A shell may have gaps between its marks, so its centre is a mean and needn't be a level. Weight in a distant band can pull a mark far out, and the centre too.", "Densities of states are of both spins, and are converged to about 5%, except beside narrow peaks and in dips. Those at the Fermi level are averaged over about 0.1 eV, so beside a steep edge they take in its tail.", "The rest of the states lies in shells that aren't named, such as most elements' outer s, or in no orbital, as between the atoms. Most metals' empty p shells aren't projected on, so their neighbours' counts and shares take in part of that weight.", "The d shell of Sc is wide enough to take in part of the neighbours' states, so its weight in the filled states and at the Fermi level can be too high."], "caution": "The crystal's structure or ground state is in some doubt; see the notes after the results.", "values": {"filled_shells": {"Sc 3d": {"electrons_per_atom": 1.8, "centre_eV": -1.61, "lower_mark_eV": -3.0, "upper_mark_eV": -0.2}, "Ru 4d": {"electrons_per_atom": 7.6, "centre_eV": -2.0, "lower_mark_eV": -2.9, "upper_mark_eV": -1.1}}, "states_at_the_fermi_level_per_eV_per_atom": 0.8, "mean_states_per_eV_per_atom_in_ranges_from_the_fermi_level": {"−1.5 to 0 eV": 0.81, "−0.3 to 0 eV": 0.82, "0 to 0.3 eV": 0.68, "0 to 1.5 eV": 0.93}, "shares_at_the_fermi_level_percent": {"Sc 3d": 68, "Ru 4d": 13, "the rest": 20}, "states_at_the_fermi_level_per_eV_per_atom_of_its_element": {"Sc 3d": 0.77, "Ru 4d": 0.34}}, "structure": {"cell": {"a": 14.801, "b": 4.627, "c": 5.861, "beta": 106.24}, "sites": [["Sc", "2a", 0, 0, 0], ["Sc", "4i", 0.2015, 0, 0.6303], ["Sc", "4i", 0.3665, 0, 0.0874], ["Sc", "4i", 0.4225, 0, 0.633], ["Ru", "2c", 0, 0, 0.5], ["Ru", "4i", 0.1995, 0, 0.1462]], "relaxed_in": "r²SCAN", "starting_structure": "a calculated one from the Open Quantum Materials Database"}, "ground_state": {"method": "r²SCAN", "program": "our DFT code", "energy_above_hull_meV_per_atom": 99, "magnetic_order": "none"}, "notes_on_the_results": {"notes": ["Within 1.5 eV of the Fermi level the density of states, per eV and atom and averaged over about 0.1 eV, is highest (1.51) at the upper end of that range. Within 1.5 eV of the Fermi level it is lowest (0.65) at −0.70 eV.", "The remaining notes are on the crystal's structure and ground state.", "Started from a learned potential's guess instead, DFT relaxes the crystal into another form, with space group C2/m and 19.72 Å³ per atom, which is 21 meV per atom lower, and which the energy above the hull doesn't count."]}, "run_times": {"this_property": ["Our DFT code, r²SCAN single point with density of states (10 atoms, 448 k-points, 2,700-point k-mesh for the density of states): 82 s on 16 vCPUs (Intel Xeon)."]}}